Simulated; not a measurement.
{"formula": "Zr3PdO", "space_group": "Cmcm", "property": "orbital make-up of the electronic states", "method": {"name": "r²SCAN, with Löwdin's projections of the states", "program": "our DFT code", "known_error": "In our tests on 61 crystals, our DFT code and VASP agreed within 0.05 eV on a centre and 1 point on a share nine times in ten, but another choice of orbitals often changes a share by 10 to 60% of itself, and typically moves a centre by 0.1 eV, or by 0.3 for an early metal's d and 0.7 for a metal's p."}, "notes": ["Our DFT code projects the states on free atoms' orbitals, made orthogonal by Löwdin's method, and our own script averages over energy, so counts and shares are approximate.", "A shell's centre is the mean energy of the middle 80% of its filled states, over all its element's atoms, and its marks are the means around their 10% and 90% points. Its count includes its share of the bonds, so a formally empty shell has one too.", "What a shell has below the lowest energy that is counted, as in the 2s bands of N, O and F, is left out, so its count can be short.", "Energies are from the Fermi level, and states are counted down to −12 eV. A shell may have gaps between its marks, so its centre is a mean and needn't be a level. Weight in a distant band can pull a mark far out, and the centre too.", "Densities of states are of both spins, and are converged to about 5%, except beside narrow peaks and in dips. Those at the Fermi level are averaged over about 0.1 eV, so beside a steep edge they take in its tail.", "The rest of the states lies in shells that aren't named, such as most elements' outer s, or in no orbital, as between the atoms. Most metals' empty p shells aren't projected on, so their neighbours' counts and shares take in part of that weight."], "structure": {"cell": {"a": 3.375, "b": 11.203, "c": 9.006}, "sites": [["Zr", "4c", 0, 0.0561, 0.25], ["Zr", "8f", 0, 0.3701, 0.0524], ["Pd", "4c", 0, 0.7569, 0.25], ["O", "4a", 0, 0, 0]], "relaxed_in": "r²SCAN", "starting_structure": "a calculated one from the Open Quantum Materials Database"}, "values": {"filled_shells": {"Zr 4d": {"electrons_per_atom": 2.9, "centre_eV": -2.18, "lower_mark_eV": -6.2, "upper_mark_eV": -0.5}, "Pd 4d": {"electrons_per_atom": 9.1, "centre_eV": -4.07, "lower_mark_eV": -4.5, "upper_mark_eV": -2.9}, "O 2p": {"electrons_per_atom": 4.8, "centre_eV": -7.21, "lower_mark_eV": -7.6, "upper_mark_eV": -5.7}}, "states_at_the_fermi_level_per_eV_per_atom": 0.52, "mean_states_per_eV_per_atom_in_ranges_from_the_fermi_level": {"−1.5 to 0 eV": 0.71, "−0.3 to 0 eV": 0.48, "0 to 0.3 eV": 0.63, "0 to 1.5 eV": 0.7}, "shares_at_the_fermi_level_percent": {"Zr 4d": 78, "Pd 4d": 7, "O 2p": 1, "the rest": 13}, "states_at_the_fermi_level_per_eV_per_atom_of_its_element": {"Zr 4d": 0.68, "Pd 4d": 0.19, "O 2p": 0.036}}, "ground_state": {"method": "r²SCAN", "program": "our DFT code", "energy_above_hull_meV_per_atom": 0, "magnetic_order": "none"}, "notes_on_the_results": {"notes": ["Within 1.5 eV of the Fermi level the density of states, per eV and atom and averaged over about 0.1 eV, is highest (1.07) at −1.25 eV. It stays above half of that from −2.08 to −0.58 eV, which reaches beyond those 1.5 eV. Within 1.5 eV of the Fermi level it is lowest (0.47) at −0.10 eV."]}, "run_times": {"this_property": ["Our DFT code, r²SCAN single point with density of states (10 atoms, 484 k-points, 3,200-point k-mesh for the density of states): 33 s on 16 vCPUs (AMD EPYC)."]}}